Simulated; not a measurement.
{"series": "Ions by the loss of CO from Fe(CO)2(NO)ₙ, in the gas", "what_changes": "the number of NO ligands, n", "about": "These values are gathered from the members' own records, and the series may have further members that aren't given here. A pair of members is compared in the methods that have both. The methods disagree on it if two put it in opposite orders, each by more than any stated margin, and it's otherwise too close to tell if one is within that margin. Signs are counted likewise. A percentage is null where the mean size is within the margin. Agreement between methods doesn't show that they're right.", "quantities": [{"quantity": "the threshold at 0 K of dissociative ionisation, in eV", "methods_and_checks": ["A threshold is the least energy that an electron has to bring for the parts at rest, with no barrier or resonance calculated, and a negative one means that the step gives out energy. Single points in PySCF, in a triple-zeta basis with diffuse functions (quadruple zeta for CCSD(T)), on ωB97X-D3(BJ) structures, with a shared spin–orbit shift and, unless the value is vertical, zero-point energy. A member may never have been made. Each ion has the lowest form that any start reached. Other isomers weren't searched for, and may lie lower. The check that follows covers only the members that are marked as within it. On 16 measured thresholds of dissociative ionisation (of halomethanes, three hydrides and three carbonyls), ωB97M-V is off by a mean of 0.25 eV (2.1%), which passes the limit of 3% that was set beforehand, as do its trends."], "members": [{"member": "e⁻ + Fe(CO)2 → Fe(CO)⁺ + CO + 2 e⁻", "note": "ωB97M-V is 0.59 eV from CCSD(T) for this value, so the main value is unsure. CCSD(T) is unsure, since its triples move it by 0.94 eV for this value. Its own record has more doubts.", "ωB97M-V": 7.75, "PBE0-D3(BJ)": 8.15, "r²SCAN-D4": 8.6, "B2GP-PLYP-D3(BJ)": 8.51, "CCSD(T)": 8.35}, {"member": "e⁻ + Fe(CO)2(NO) → Fe(CO)(NO)⁺ + CO + 2 e⁻", "note": "The methods disagree on the spin of Fe(CO)(NO)⁺: the quintet is lower in B2GP-PLYP-D3(BJ), by up to 0.29 eV. The relaxed Fe(CO)(NO)⁺ is taken as the triplet in every method. ωB97M-V is 0.36 eV from CCSD(T) for this value, so the main value is unsure. Its own record has more doubts.", "ωB97M-V": 8.21, "PBE0-D3(BJ)": 8.62, "r²SCAN-D4": 9.31, "B2GP-PLYP-D3(BJ)": 8.5, "CCSD(T)": 8.57}, {"member": "e⁻ + Fe(CO)2(NO)2 → Fe(CO)(NO)2⁺ + CO + 2 e⁻", "note": "In ωB97M-V, Fe(CO)2(NO)2 is a mixture of spins (⟨S²⟩ is 1.84, against 0.00 for a pure singlet), and no energy is corrected for that. In ωB97M-V, Fe(CO)(NO)2⁺ is a mixture of spins (⟨S²⟩ is 2.44, against 0.75 for a pure doublet), and no energy is corrected for that.", "ωB97M-V": 8.57, "PBE0-D3(BJ)": 8.89, "r²SCAN-D4": 9.54, "B2GP-PLYP-D3(BJ)": 8.56}], "agreement": {"margin": 0.05, "all methods": {"on_each_member's_sign": {"agree": 3, "disagree": 0}, "on_each_pair's_order": {"agree": 1, "disagree": 0, "too_close_to_tell": 2}}, "PBE0-D3(BJ) against ωB97M-V": {"on_each_member's_sign": {"agree": 3, "disagree": 0}, "on_each_pair's_order": {"agree": 3, "disagree": 0}, "mean_difference": 0.377, "mean_absolute_difference_as_percent_of_the_mean_size": 4.6, "mean_absolute_difference_in_changes_between_members_as_percent_of_their_mean_size": 11.0}, "r²SCAN-D4 against ωB97M-V": {"on_each_member's_sign": {"agree": 3, "disagree": 0}, "on_each_pair's_order": {"agree": 3, "disagree": 0}, "mean_difference": 0.973, "mean_absolute_difference_as_percent_of_the_mean_size": 11.9, "mean_absolute_difference_in_changes_between_members_as_percent_of_their_mean_size": 30.5}, "B2GP-PLYP-D3(BJ) against ωB97M-V": {"on_each_member's_sign": {"agree": 3, "disagree": 0}, "on_each_pair's_order": {"agree": 1, "disagree": 0, "too_close_to_tell": 2}, "mean_difference": 0.347, "mean_absolute_difference_as_percent_of_the_mean_size": 4.3, "mean_absolute_difference_in_changes_between_members_as_percent_of_their_mean_size": 93.9}, "CCSD(T) against ωB97M-V": {"on_each_member's_sign": {"agree": 2, "disagree": 0}, "on_each_pair's_order": {"agree": 1, "disagree": 0}, "mean_difference": 0.48, "mean_absolute_difference_as_percent_of_the_mean_size": 6.0, "mean_absolute_difference_in_changes_between_members_as_percent_of_their_mean_size": 52.2}}}, {"quantity": "the threshold at 0 K of dissociative attachment, with the electron on what remains, in eV", "methods_and_checks": ["A threshold is the least energy that an electron has to bring for the parts at rest, with no barrier or resonance calculated, and a negative one means that the step gives out energy. Single points in PySCF, in a triple-zeta basis with diffuse functions (quadruple zeta for CCSD(T)), on ωB97X-D3(BJ) structures, with a shared spin–orbit shift and, unless the value is vertical, zero-point energy. A member may never have been made. Each ion has the lowest form that any start reached. Other isomers weren't searched for, and may lie lower. Thresholds of attachment aren't checked against measurements."], "members": [{"member": "e⁻ + Fe(CO)2 → Fe(CO)⁻ + CO", "note": "In the reference determinant of CCSD(T), Fe(CO)2 is a mixture of spins (⟨S²⟩ is 2.26, against 2.00 for a pure triplet), which makes CCSD(T) and B2GP-PLYP-D3(BJ) less sure. In ωB97M-V, Fe(CO)⁻ is a mixture of spins (⟨S²⟩ is 4.17, against 3.75 for a pure quartet), and no energy is corrected for that.", "ωB97M-V": 0.48, "PBE0-D3(BJ)": 0.6, "r²SCAN-D4": 0.64, "B2GP-PLYP-D3(BJ)": 1.18, "CCSD(T)": 0.45}, {"member": "e⁻ + Fe(CO)2(NO) → Fe(CO)(NO)⁻ + CO", "note": "In ωB97M-V, Fe(CO)2(NO) is a mixture of spins (⟨S²⟩ is 1.94, against 0.75 for a pure doublet), and no energy is corrected for that. In ωB97M-V, Fe(CO)(NO)⁻ is a mixture of spins (⟨S²⟩ is 2.52, against 0.00 for a pure singlet), and no energy is corrected for that.", "ωB97M-V": -0.13, "PBE0-D3(BJ)": 0.12, "r²SCAN-D4": 0.69, "B2GP-PLYP-D3(BJ)": -0.14, "CCSD(T)": 0.05}, {"member": "e⁻ + Fe(CO)2(NO)2 → Fe(CO)(NO)2⁻ + CO", "note": "In ωB97M-V, Fe(CO)2(NO)2 is a mixture of spins (⟨S²⟩ is 1.84, against 0.00 for a pure singlet), and no energy is corrected for that. In ωB97M-V, Fe(CO)(NO)2⁻ is a mixture of spins (⟨S²⟩ is 2.64, against 0.75 for a pure doublet), and no energy is corrected for that.", "ωB97M-V": -0.6, "PBE0-D3(BJ)": -0.38, "r²SCAN-D4": -0.01, "B2GP-PLYP-D3(BJ)": -0.24}], "agreement": {"margin": 0.05, "all methods": {"on_each_member's_sign": {"agree": 1, "disagree": 1, "too_close_to_tell": 1}, "on_each_pair's_order": {"agree": 2, "disagree": 0, "too_close_to_tell": 1}}, "PBE0-D3(BJ) against ωB97M-V": {"on_each_member's_sign": {"agree": 2, "disagree": 1}, "on_each_pair's_order": {"agree": 3, "disagree": 0}, "mean_difference": 0.197, "mean_absolute_difference_as_percent_of_the_mean_size": 48.8, "mean_absolute_difference_in_changes_between_members_as_percent_of_their_mean_size": 12.0}, "r²SCAN-D4 against ωB97M-V": {"on_each_member's_sign": {"agree": 1, "disagree": 1, "too_close_to_tell": 1}, "on_each_pair's_order": {"agree": 2, "disagree": 0, "too_close_to_tell": 1}, "mean_difference": 0.523, "mean_absolute_difference_as_percent_of_the_mean_size": 129.8, "mean_absolute_difference_in_changes_between_members_as_percent_of_their_mean_size": 61.1}, "B2GP-PLYP-D3(BJ) against ωB97M-V": {"on_each_member's_sign": {"agree": 3, "disagree": 0}, "on_each_pair's_order": {"agree": 3, "disagree": 0}, "mean_difference": 0.35, "mean_absolute_difference_as_percent_of_the_mean_size": 88.4, "mean_absolute_difference_in_changes_between_members_as_percent_of_their_mean_size": 65.7}, "CCSD(T) against ωB97M-V": {"on_each_member's_sign": {"agree": 1, "disagree": 0, "too_close_to_tell": 1}, "on_each_pair's_order": {"agree": 1, "disagree": 0}, "mean_difference": 0.075, "mean_absolute_difference_as_percent_of_the_mean_size": 34.4, "mean_absolute_difference_in_changes_between_members_as_percent_of_their_mean_size": 34.4}}}]}